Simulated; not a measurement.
{"formula": "Ni3Si", "space_group": "Pm-3m", "property": "core-level shift in X-ray photoemission", "of": {"line": "Ni 2p", "reference": "NiAl, in space group 221"}, "method": {"name": "r²SCAN without spin–orbit coupling, with a core electron lifted to the Fermi level on one atom in a supercell of 64 atoms, and the valence electrons relaxed (ΔSCF). Our own script subtracts the reference crystal's result", "program": "VASP 6.6.1", "known_error": "In our tests on 43 lines of metals it missed the measured shifts by 0.3 eV on average, and Pd's and Pt's in intermetallics were about 0.6 too high."}, "notes": ["A positive shift is a higher binding energy than the reference's. The initial-state part is from the level's depth in the ground state, and the screening part is positive where the hole is screened less well than in the reference. Satellites, vibrations and surfaces are left out.", "The level's depth is from the crystal's own cell, and the screening part from two runs of the supercell with the same settings, with the hole and without. There the hole's atom is a species of its own, and the others may have softer PAW files.", "The reference was calculated at its measured structure."], "caution": "The crystal's structure or ground state is in some doubt; see the notes after the results.", "values": {"binding_energy_from_the_fermi_level_eV": 852.49, "binding_energy_shift_eV": -0.31, "initial_state_part_eV": -0.07, "screening_part_eV": -0.24, "counted_from": "the Fermi level", "reference_counted_from": "the Fermi level"}, "structure": {"cell": {"a": 3.464}, "sites": [["Ni", "3c", 0, 0.5, 0.5], ["Si", "1a", 0, 0, 0]], "relaxed_in": "r²SCAN", "starting_structure": "a calculated one from the Materials Project"}, "ground_state": {"method": "r²SCAN", "program": "our DFT code", "energy_above_hull_meV_per_atom": 0, "magnetic_order": "none"}, "notes_on_the_results": {"notes": ["The remaining notes are on the crystal's structure and ground state.", "Learned potentials relaxed some other structures of this formula and put them higher, and DFT didn't calculate them, so one may still be lower."]}, "run_times": {"this_property": ["VASP, r²SCAN ground state with its core levels, 2 runs: 33 s (2 atoms, 8,788 k-points) and 36 s (4 atoms, 5,324 k-points) on 16 vCPUs.", "VASP, r²SCAN ΔSCF core-level binding energy from a ground state and a core-hole run, 2 runs (4×4×4 k-mesh): 3.7 min (32 atoms) and 29 min (64 atoms) on 16 vCPUs.", "Together these used 9.0 vCPU-hours.", "Its runs, timed or not, include those on its reference."]}}